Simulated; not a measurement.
{"formula": "Y4IrAl12", "space_group": "Im-3m", "property": "Bader charges", "method": {"name": "r²SCAN, with Bader's analysis of the density", "program": "our DFT code", "known_error": "In our tests on over 100 crystals, our DFT code's and VASP's mean charges of an element differed by 0.01 e in the median, and by about 0.3 e at most, in perchlorates, where our DFT code's match a calculation with all the electrons."}, "notes": ["Sites are numbered by element in the order of the structure's list, and are given only where an element's atoms differ by 0.05 e or more.", "A Bader charge is not an oxidation state: in a salt it's usually smaller, and in an alloy it also counts how the atoms share the space.", "Our own script averages the atoms' charges, and gives any maximum of the density on a bond between two like atoms of a non-metal or metalloid to those atoms.", "Electrons between the atoms, as in an electride, count as an atom's unless the density has a maximum there.", "The values leave out spin–orbit coupling."], "values": {"mean_charges_e": {"Y": 1.39, "Ir": -4.22, "Al": -0.11}, "charges_of_unlike_sites_e": {"Al1": -0.43, "Al2": 0.2}, "mean_basin_volumes_Å3": {"Y": 15.9, "Ir": 37.9, "Al": 18.1}}, "structure": {"cell": {"a": 8.608}, "sites": [["Y", "8c", 0.25, 0.25, 0.25], ["Ir", "2a", 0, 0, 0], ["Al", "12d", 0.25, 0, 0.5], ["Al", "12e", 0.2876, 0, 0]], "relaxed_in": "r²SCAN", "starting_structure": "a calculated one from the Alexandria database"}, "ground_state": {"method": "r²SCAN", "program": "our DFT code", "energy_above_hull_meV_per_atom": 32, "magnetic_order": "none"}, "run_times": {"this_property": ["Our DFT code, r²SCAN single point with Bader charges (17 atoms, 7×7×7 k-mesh): 23 s on 4 vCPUs (AMD EPYC)."]}}